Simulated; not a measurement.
{"material": "amorphous Ga₀.₉La₀.₁O₁.₂₉N₀.₁₄ on 4H-SiC", "family": "amorphous insulators on GaN and silicon carbide", "design": {"channel": "4H-SiC", "host": "Ga", "guest": "La", "share": 0.1, "nitrogen": 0.1}, "what": "one periodic stack of amorphous Ga₀.₉La₀.₁O₁.₂₉N₀.₁₄ and 4H-SiC(0001), with two interfaces", "formula": "Ga43La5C120H24N8O72Si120", "method": "Quenched from the melt with the learned potential PET-MAD, and partly relaxed in r²SCAN with the channel's inner planes held. The barriers use this stack's line-up, HSE06 edges for the channel, and dielectric-dependent PBE0 edges for the vibrating glass. The channel is two mirrored halves, whose backs are capped with hydrogen and face each other across a gap.", "check_against_measurements": {"summary": "Barriers for holes were compared with 18 photoemission values from three groups, mostly of simple oxides on GaN. A change of insulator within one group's values was 0.63 eV off, against 1.03 eV for predicting no change, but among the metal oxides alone it was hardly better than predicting no change. Barriers for electrons failed the same check (1.6 eV off, no better than no change), and oxynitrides, the interface's own dipole and the other properties are unchecked.", "properties": {"barrier for holes": {"bar": "missed, with an error in a change of 0.63 eV, where 0.5 was allowed and predicting no change gives 1.03", "least_change_taken_as_resolved": "0.65 eV"}}, "failed": {"barrier for electrons": "an error in a change of 1.63 eV, against a bar of 0.50 and 1.60 for predicting no change"}}, "known_limit": "Against 12 measured cases on GaN and SiC, ten of this method's conduction edges were within about 0.8 eV, as often high as low. MgO's was about 3 eV too low, and that of an oxide of Al and Ti 1.5 eV too high. So a change in the barrier for electrons between insulators was no better than predicting none.", "caveats": ["By our own rule, a cell is partly crystallised if its cations' strongest Bragg peak is over half a perfect crystal's. Glassy ones have 0.15 to 0.4 of it, and some lie between.", "The hybrid's gaps of these glasses can miss those of real films by about 2 eV either way. Silica's is 9.9 eV against a measured 8.9 (Afanas'ev and Stesmans, 2000), and MgO's barriers on GaN are 2.3 eV for holes and 0.1 for electrons, against a measured 1.2 and 2.8 (Supardan and colleagues, 2019)."], "quench_ps": 14.1, "partly_crystallised": false, "strongest_bragg_peak_of_the_cations": 0.272, "barriers_ev": {"electrons": -1.232, "holes": 2.597}, "r2scan_gap_at_one_k_point_ev": 1.248, "largest_force_left_ev_angstrom": 0.065, "structure_from_learned_potential": {"lattice_angstrom": [[9.228, 5.328, 0.0], [-9.228, 5.328, 0.0], [0.0, 0.0, 46.772]], "sites_fractional": [["Si", 0.0012, 0.5, 0.5864], ["Si", 0.1725, 0.8434, 0.5849], ["Si", 0.005, 0.0062, 0.5847], ["Si", 0.1672, 0.3321, 0.5881], ["Si", 0.3338, 0.6707, 0.5863], ["Si", 0.3374, 0.1728, 0.5854], ["Si", 0.5036, 0.5102, 0.5873], ["Si", 0.6737, 0.8395, 0.5865], ["Si", 0.5051, 0.001, 0.5855], ["Si", 0.667, 0.3334, 0.5859], ["Si", 0.8398, 0.6737, 0.5878], ["Si", 0.8365, 0.172, 0.5867], ["C", 0.167, 0.671, 0.5733], ["C", 0.3394, 0.0059, 0.572], ["C", 0.1713, 0.1712, 0.572], ["C", 0.333, 0.5026, 0.5738], ["C", 0.5025, 0.8339, 0.5726], ["C", 0.5031, 0.3404, 0.5732], ["C", 0.6726, 0.6716, 0.5731], ["C", 0.8378, 0.0063, 0.5726], ["C", 0.6689, 0.1686, 0.5722], ["C", 0.8353, 0.5029, 0.5737], ["C", 0.0037, 0.8377, 0.5722], ["C", 0.0037, 0.3365, 0.5728], ["Si", 0.1664, 0.667, 0.5324], ["Si", 0.3343, 0.0011, 0.5319], ["Si", 0.1674, 0.1678, 0.532], ["Si", 0.333, 0.5002, 0.5329], ["Si", 0.5004, 0.8331, 0.5323], ["Si", 0.5005, 0.3349, 0.5325], ["Si", 0.6677, 0.6673, 0.5327], ["Si", 0.8338, 0.0012, 0.5323], ["Si", 0.6671, 0.1669, 0.5322], ["Si", 0.8335, 0.5005, 0.5327], ["Si", 0.0002, 0.8337, 0.532], ["Si", 0.0008, 0.3337, 0.5325], ["C", 0.1667, 0.5, 0.5187], ["C", 0.3333, 0.8333, 0.5187], ["C", 0.1667, 1.0, 0.5187], ["C", 0.3333, 0.3333, 0.5187], ["C", 0.5, 0.6667, 0.5187], ["C", 0.5, 0.1667, 0.5187], ["C", 0.6667, 0.5, 0.5187], ["C", 0.8333, 0.8333, 0.5187], ["C", 0.6667, 1.0, 0.5187], ["C", 0.8333, 0.3333, 0.5187], ["C", 0.0, 0.6667, 0.5187], ["C", 0.0, 0.1667, 0.5187], ["Si", 0.1667, 0.5, 0.4782], ["Si", 0.3333, 0.8333, 0.4782], ["Si", 0.1667, 1.0, 0.4782], ["Si", 0.3333, 0.3333, 0.4782], ["Si", 0.5, 0.6667, 0.4782], ["Si", 0.5, 0.1667, 0.4782], ["Si", 0.6667, 0.5, 0.4782], ["Si", 0.8333, 0.8333, 0.4782], ["Si", 0.6667, 1.0, 0.4782], ["Si", 0.8333, 0.3333, 0.4782], ["Si", 0.0, 0.6667, 0.4782], ["Si", 0.0, 0.1667, 0.4782], ["C", 0.1667, 0.6667, 0.4648], ["C", 0.3333, 0.0, 0.4648], ["C", 0.1667, 0.1667, 0.4648], ["C", 0.3333, 0.5, 0.4648], ["C", 0.5, 0.8333, 0.4648], ["C", 0.5, 0.3333, 0.4648], ["C", 0.6667, 0.6667, 0.4648], ["C", 0.8333, 0.0, 0.4648], ["C", 0.6667, 0.1667, 0.4648], ["C", 0.8333, 0.5, 0.4648], ["C", 0.0, 0.8333, 0.4648], ["C", 0.0, 0.3333, 0.4648], ["Si", 0.1667, 0.6667, 0.4244], ["Si", 0.3333, 0.0, 0.4244], ["Si", 0.1667, 0.1667, 0.4244], ["Si", 0.3333, 0.5, 0.4244], ["Si", 0.5, 0.8333, 0.4244], ["Si", 0.5, 0.3333, 0.4244], ["Si", 0.6667, 0.6667, 0.4244], ["Si", 0.8333, 0.0, 0.4244], ["Si", 0.6667, 0.1667, 0.4244], ["Si", 0.8333, 0.5, 0.4244], ["Si", 0.0, 0.8333, 0.4244], ["Si", 0.0, 0.3333, 0.4244], ["C", 1.0, 0.5, 0.4111], ["C", 0.1667, 0.8333, 0.4111], ["C", 0.0, 0.0, 0.4111], ["C", 0.1667, 0.3333, 0.4111], ["C", 0.3333, 0.6667, 0.4111], ["C", 0.3333, 0.1667, 0.4111], ["C", 0.5, 0.5, 0.4111], ["C", 0.6667, 0.8333, 0.4111], ["C", 0.5, 1.0, 0.4111], ["C", 0.6667, 0.3333, 0.4111], ["C", 0.8333, 0.6667, 0.4111], ["C", 0.8333, 0.1667, 0.4111], ["Si", 1.0, 0.5, 0.3706], ["Si", 0.1667, 0.8333, 0.3706], ["Si", 0.0, 0.0, 0.3706], ["Si", 0.1667, 0.3333, 0.3706], ["Si", 0.3333, 0.6667, 0.3706], ["Si", 0.3333, 0.1667, 0.3706], ["Si", 0.5, 0.5, 0.3706], ["Si", 0.6667, 0.8333, 0.3706], ["Si", 0.5, 1.0, 0.3706], ["Si", 0.6667, 0.3333, 0.3706], ["Si", 0.8333, 0.6667, 0.3706], ["Si", 0.8333, 0.1667, 0.3706], ["C", 0.1667, 0.6667, 0.3571], ["C", 0.3333, 0.0, 0.3571], ["C", 0.1667, 0.1667, 0.3571], ["C", 0.3333, 0.5, 0.3571], ["C", 0.5, 0.8333, 0.3571], ["C", 0.5, 0.3333, 0.3571], ["C", 0.6667, 0.6667, 0.3571], ["C", 0.8333, 0.0, 0.3571], ["C", 0.6667, 0.1667, 0.3571], ["C", 0.8333, 0.5, 0.3571], ["C", 0.0, 0.8333, 0.3571], ["C", 0.0, 0.3333, 0.3571], ["H", 0.1667, 0.6667, 0.3342], ["H", 0.3333, 0.0, 0.3342], ["H", 0.1667, 0.1667, 0.3342], ["H", 0.3333, 0.5, 0.3342], ["H", 0.5, 0.8333, 0.3342], ["H", 0.5, 0.3333, 0.3342], ["H", 0.6667, 0.6667, 0.3342], ["H", 0.8333, 0.0, 0.3342], ["H", 0.6667, 0.1667, 0.3342], ["H", 0.8333, 0.5, 0.3342], ["H", 0.0, 0.8333, 0.3342], ["H", 0.0, 0.3333, 0.3342], ["Si", 0.9958, 0.5018, 0.9983], ["Si", 0.163, 0.8366, 0.0007], ["Si", 0.994, 0.0015, 0.9981], ["Si", 0.1629, 0.3335, 0.9984], ["Si", 0.3287, 0.667, 0.0017], ["Si", 0.3328, 0.1674, 0.9995], ["Si", 0.496, 0.4975, 0.9998], ["Si", 0.6611, 0.8299, 0.9994], ["Si", 0.4966, 0.9982, 0.0025], ["Si", 0.6647, 0.3355, 0.9992], ["Si", 0.8283, 0.667, 0.9993], ["Si", 0.8294, 0.1679, 0.9994], ["C", 0.1626, 0.668, 0.0133], ["C", 0.3303, 0.0002, 0.0143], ["C", 0.1635, 0.1668, 0.0125], ["C", 0.329, 0.4994, 0.013], ["C", 0.4973, 0.8311, 0.0145], ["C", 0.4975, 0.3331, 0.0133], ["C", 0.6632, 0.6655, 0.0133], ["C", 0.8282, 0.9995, 0.0123], ["C", 0.6645, 0.1674, 0.0135], ["C", 0.8315, 0.5021, 0.0131], ["C", 0.9957, 0.8356, 0.0128], ["C", 0.9968, 0.3351, 0.0124], ["Si", 0.1656, 0.6667, 0.0538], ["Si", 0.3325, 0.0001, 0.0542], ["Si", 0.166, 0.1666, 0.0531], ["Si", 0.3323, 0.4994, 0.0536], ["Si", 0.4999, 0.8327, 0.0544], ["Si", 0.4996, 0.3333, 0.0536], ["Si", 0.6664, 0.6664, 0.0536], ["Si", 0.8327, 0.9999, 0.0532], ["Si", 0.6669, 0.1673, 0.0538], ["Si", 0.8331, 0.5005, 0.0534], ["Si", 0.9992, 0.8341, 0.0534], ["Si", 0.9994, 0.3338, 0.0532], ["C", 0.1667, 0.5, 0.0672], ["C", 0.3333, 0.8333, 0.0672], ["C", 0.1667, 1.0, 0.0672], ["C", 0.3333, 0.3333, 0.0672], ["C", 0.5, 0.6667, 0.0672], ["C", 0.5, 0.1667, 0.0672], ["C", 0.6667, 0.5, 0.0672], ["C", 0.8333, 0.8333, 0.0672], ["C", 0.6667, 1.0, 0.0672], ["C", 0.8333, 0.3333, 0.0672], ["C", 0.0, 0.6667, 0.0672], ["C", 0.0, 0.1667, 0.0672], ["Si", 0.1667, 0.5, 0.1077], ["Si", 0.3333, 0.8333, 0.1077], ["Si", 0.1667, 1.0, 0.1077], ["Si", 0.3333, 0.3333, 0.1077], ["Si", 0.5, 0.6667, 0.1077], ["Si", 0.5, 0.1667, 0.1077], ["Si", 0.6667, 0.5, 0.1077], ["Si", 0.8333, 0.8333, 0.1077], ["Si", 0.6667, 1.0, 0.1077], ["Si", 0.8333, 0.3333, 0.1077], ["Si", 0.0, 0.6667, 0.1077], ["Si", 0.0, 0.1667, 0.1077], ["C", 0.1667, 0.6667, 0.1212], ["C", 0.3333, 0.0, 0.1212], ["C", 0.1667, 0.1667, 0.1212], ["C", 0.3333, 0.5, 0.1212], ["C", 0.5, 0.8333, 0.1212], ["C", 0.5, 0.3333, 0.1212], ["C", 0.6667, 0.6667, 0.1212], ["C", 0.8333, 0.0, 0.1212], ["C", 0.6667, 0.1667, 0.1212], ["C", 0.8333, 0.5, 0.1212], ["C", 0.0, 0.8333, 0.1212], ["C", 0.0, 0.3333, 0.1212], ["Si", 0.1667, 0.6667, 0.1615], ["Si", 0.3333, 0.0, 0.1615], ["Si", 0.1667, 0.1667, 0.1615], ["Si", 0.3333, 0.5, 0.1615], ["Si", 0.5, 0.8333, 0.1615], ["Si", 0.5, 0.3333, 0.1615], ["Si", 0.6667, 0.6667, 0.1615], ["Si", 0.8333, 0.0, 0.1615], ["Si", 0.6667, 0.1667, 0.1615], ["Si", 0.8333, 0.5, 0.1615], ["Si", 0.0, 0.8333, 0.1615], ["Si", 0.0, 0.3333, 0.1615], ["C", 1.0, 0.5, 0.1748], ["C", 0.1667, 0.8333, 0.1748], ["C", 0.0, 0.0, 0.1748], ["C", 0.1667, 0.3333, 0.1748], ["C", 0.3333, 0.6667, 0.1748], ["C", 0.3333, 0.1667, 0.1748], ["C", 0.5, 0.5, 0.1748], ["C", 0.6667, 0.8333, 0.1748], ["C", 0.5, 1.0, 0.1748], ["C", 0.6667, 0.3333, 0.1748], ["C", 0.8333, 0.6667, 0.1748], ["C", 0.8333, 0.1667, 0.1748], ["Si", 1.0, 0.5, 0.2153], ["Si", 0.1667, 0.8333, 0.2153], ["Si", 0.0, 0.0, 0.2153], ["Si", 0.1667, 0.3333, 0.2153], ["Si", 0.3333, 0.6667, 0.2153], ["Si", 0.3333, 0.1667, 0.2153], ["Si", 0.5, 0.5, 0.2153], ["Si", 0.6667, 0.8333, 0.2153], ["Si", 0.5, 1.0, 0.2153], ["Si", 0.6667, 0.3333, 0.2153], ["Si", 0.8333, 0.6667, 0.2153], ["Si", 0.8333, 0.1667, 0.2153], ["C", 0.1667, 0.6667, 0.2288], ["C", 0.3333, 0.0, 0.2288], ["C", 0.1667, 0.1667, 0.2288], ["C", 0.3333, 0.5, 0.2288], ["C", 0.5, 0.8333, 0.2288], ["C", 0.5, 0.3333, 0.2288], ["C", 0.6667, 0.6667, 0.2288], ["C", 0.8333, 0.0, 0.2288], ["C", 0.6667, 0.1667, 0.2288], ["C", 0.8333, 0.5, 0.2288], ["C", 0.0, 0.8333, 0.2288], ["C", 0.0, 0.3333, 0.2288], ["H", 0.1667, 0.6667, 0.2517], ["H", 0.3333, 0.0, 0.2517], ["H", 0.1667, 0.1667, 0.2517], ["H", 0.3333, 0.5, 0.2517], ["H", 0.5, 0.8333, 0.2517], ["H", 0.5, 0.3333, 0.2517], ["H", 0.6667, 0.6667, 0.2517], ["H", 0.8333, 0.0, 0.2517], ["H", 0.6667, 0.1667, 0.2517], ["H", 0.8333, 0.5, 0.2517], ["H", 0.0, 0.8333, 0.2517], ["H", 0.0, 0.3333, 0.2517], ["O", 0.7436, 0.9334, 0.6985], ["O", 0.3995, 0.7222, 0.737], ["O", 0.8312, 0.4002, 0.7536], ["Ga", 0.1637, 0.0178, 0.9481], ["O", 0.5982, 0.2926, 0.7819], ["O", 0.5974, 0.5433, 0.7537], ["O", 0.7966, 0.439, 0.6682], ["O", 0.1848, 0.8665, 0.6209], ["O", 0.0479, 0.5751, 0.7165], ["Ga", 0.2698, 0.7298, 0.7081], ["N", 0.5086, 0.6725, 0.9099], ["O", 0.1528, 0.3308, 0.9635], ["Ga", 0.7002, 0.5685, 0.8457], ["La", 0.2377, 0.0772, 0.7088], ["La", 0.6312, 0.1621, 0.9336], ["O", 0.679, 0.8476, 0.6207], ["O", 0.2653, 0.2792, 0.6757], ["N", 0.1614, 0.8398, 0.9628], ["Ga", 0.1949, 0.2958, 0.7551], ["La", 0.7857, 0.8048, 0.9212], ["O", 0.0026, 0.018, 0.7347], ["Ga", 0.8061, 0.308, 0.643], ["O", 0.4088, 0.7841, 0.8553], ["O", 0.9829, 0.7406, 0.912], ["O", 0.6802, 0.9707, 0.9028], ["O", 0.0033, 0.2464, 0.6737], ["O", 0.7664, 0.0318, 0.843], ["Ga", 0.8452, 0.1379, 0.6963], ["Ga", 0.7038, 0.2025, 0.7587], ["Ga", 0.6553, 0.7064, 0.7797], ["O", 0.3374, 0.4517, 0.7785], ["O", 0.8311, 0.1688, 0.9638], ["O", 0.2191, 0.4891, 0.8264], ["O", 0.161, 0.3122, 0.6226], ["Ga", 0.1871, 0.3898, 0.687], ["Ga", 0.9945, 0.1799, 0.9461], ["N", 0.5108, 0.7531, 0.799], ["Ga", 0.6197, 0.9675, 0.8125], ["O", 0.7171, 0.1684, 0.6754], ["O", 0.5798, 0.071, 0.7313], ["Ga", 0.577, 0.885, 0.7243], ["O", 0.982, 0.1746, 0.9052], ["O", 0.7159, 0.8635, 0.7539], ["Ga", 0.0146, 0.7182, 0.7379], ["O", 0.6632, 0.3226, 0.6209], ["Ga", 0.0105, 0.4218, 0.7419], ["La", 0.5313, 0.7419, 0.6563], ["O", 0.785, 0.2785, 0.89], ["Ga", 0.011, 0.8447, 0.6422], ["O", 0.1849, 0.062, 0.9087], ["Ga", 0.4926, 0.5118, 0.8887], ["O", 0.0008, 0.4916, 0.6222], ["O", 0.4122, 0.1, 0.6733], ["Ga", 0.3639, 0.0226, 0.6371], ["Ga", 0.415, 0.6401, 0.8327], ["O", 0.0883, 0.7217, 0.665], ["Ga", 0.663, 0.3501, 0.8803], ["O", 0.3329, 0.1555, 0.9648], ["Ga", 0.3497, 0.6317, 0.7713], ["Ga", 0.9904, 0.669, 0.9472], ["N", 0.6828, 0.5334, 0.8877], ["Ga", 0.505, 0.2185, 0.8181], ["O", 0.4879, 0.4987, 0.9652], ["O", 0.1607, 0.3917, 0.7264], ["O", 0.344, 0.1712, 0.6209], ["Ga", 0.4853, 0.8222, 0.8944], ["O", 0.8381, 0.1841, 0.6213], ["O", 0.2108, 0.9252, 0.8623], ["Ga", 0.8078, 0.1249, 0.881], ["Ga", 0.8876, 0.052, 0.7623], ["O", 0.6655, 0.332, 0.9651], ["Ga", 0.0904, 0.5453, 0.8091], ["O", 0.4978, 0.9915, 0.6206], ["O", 0.2387, 0.5767, 0.6766], ["O", 0.061, 0.211, 0.7838], ["O", 0.7064, 0.5924, 0.8041], ["O", 0.478, 0.0294, 0.8219], ["Ga", 0.1583, 0.6209, 0.6438], ["O", 0.5673, 0.5809, 0.6863], ["O", 0.3326, 0.677, 0.9655], ["Ga", 0.0133, 0.8055, 0.8754], ["O", 0.1454, 0.5497, 0.771], ["Ga", 0.151, 0.1984, 0.887], ["N", 0.858, 0.6885, 0.712], ["O", 0.324, 0.2362, 0.7477], ["O", 0.2006, 0.8473, 0.726], ["O", 0.4512, 0.8562, 0.6914], ["O", 0.5323, 0.5905, 0.85], ["Ga", 0.8946, 0.8861, 0.7039], ["Ga", 0.4736, 0.6427, 0.9484], ["Ga", 0.311, 0.869, 0.8382], ["O", 0.9, 0.4497, 0.8131], ["O", 0.5051, 0.5262, 0.6219], ["O", 0.4962, 0.1923, 0.8942], ["O", 0.9147, 0.6881, 0.8445], ["Ga", 0.3272, 0.0234, 0.8948], ["O", 0.3102, 0.3668, 0.8845], ["Ga", 0.4646, 0.3668, 0.7725], ["O", 0.9975, 0.5167, 0.9633], ["Ga", 0.0873, 0.1546, 0.6491], ["La", 0.5199, 0.3796, 0.6557], ["O", 0.3629, 0.267, 0.8088], ["Ga", 0.5771, 0.1693, 0.6974], ["Ga", 0.9288, 0.5951, 0.686], ["O", 0.7413, 0.0916, 0.7844], ["O", 0.8333, 0.6742, 0.9639], ["O", 0.916, 0.91, 0.8746], ["Ga", 0.6516, 0.5358, 0.7159], ["O", 0.9297, 0.9108, 0.806], ["N", 0.0322, 0.9704, 0.6732], ["Ga", 0.2022, 0.3002, 0.8164], ["O", 0.8783, 0.2003, 0.7352], ["O", 0.0164, 0.0068, 0.6196], ["Ga", 0.3268, 0.8385, 0.9485], ["O", 0.6451, 0.8114, 0.9643], ["Ga", 0.9229, 0.9958, 0.8396], ["Ga", 0.9881, 0.7731, 0.8092], ["O", 0.9443, 0.6813, 0.7741], ["O", 0.3221, 0.6757, 0.6218], ["O", 0.4894, 0.9838, 0.9678], ["N", 0.375, 0.8934, 0.9115], ["O", 0.5697, 0.3324, 0.7087], ["O", 0.8621, 0.692, 0.6226], ["N", 0.9899, 0.0068, 0.9603], ["Ga", 0.7937, 0.4838, 0.7868], ["O", 0.1639, 0.7515, 0.8138], ["O", 0.6353, 0.3583, 0.841], ["O", 0.0933, 0.1735, 0.8467]]}, "structure_after_r2scan": {"lattice_angstrom": [[9.228, 5.328, 0.0], [-9.228, 5.328, 0.0], [0.0, 0.0, 46.772]], "sites_fractional": [["Si", 0.0008, 0.4982, 0.5861], ["Si", 0.1693, 0.84, 0.5853], ["Si", 0.003, 0.0054, 0.5838], ["Si", 0.1666, 0.3306, 0.5876], ["Si", 0.3339, 0.6687, 0.5857], ["Si", 0.3359, 0.1696, 0.5854], ["Si", 0.5024, 0.5073, 0.5868], ["Si", 0.6726, 0.8373, 0.586], ["Si", 0.5032, 0.9987, 0.5854], ["Si", 0.6666, 0.3314, 0.5858], ["Si", 0.8373, 0.6702, 0.5871], ["Si", 0.8354, 0.1698, 0.5863], ["C", 0.1663, 0.6694, 0.5735], ["C", 0.3367, 0.0026, 0.5722], ["C", 0.1705, 0.1695, 0.5719], ["C", 0.3324, 0.5007, 0.5735], ["C", 0.502, 0.8326, 0.5725], ["C", 0.5021, 0.3378, 0.5733], ["C", 0.6709, 0.6692, 0.5729], ["C", 0.8361, 0.0045, 0.5722], ["C", 0.6676, 0.1665, 0.5722], ["C", 0.8348, 0.5008, 0.5737], ["C", 0.0018, 0.8359, 0.5723], ["C", 0.003, 0.3348, 0.5726], ["Si", 0.1663, 0.6669, 0.5323], ["Si", 0.3338, 0.0004, 0.5319], ["Si", 0.1675, 0.1677, 0.5319], ["Si", 0.3328, 0.4997, 0.5327], ["Si", 0.5004, 0.8329, 0.5322], ["Si", 0.5004, 0.3343, 0.5325], ["Si", 0.6675, 0.6668, 0.5325], ["Si", 0.8335, 0.001, 0.532], ["Si", 0.6668, 0.1664, 0.5321], ["Si", 0.8333, 0.5, 0.5326], ["Si", 0.0, 0.8334, 0.5319], ["Si", 0.0006, 0.3334, 0.5324], ["C", 0.1667, 0.5, 0.5187], ["C", 0.3333, 0.8333, 0.5187], ["C", 0.1667, 1.0, 0.5187], ["C", 0.3333, 0.3333, 0.5187], ["C", 0.5, 0.6667, 0.5187], ["C", 0.5, 0.1667, 0.5187], ["C", 0.6667, 0.5, 0.5187], ["C", 0.8333, 0.8333, 0.5187], ["C", 0.6667, 1.0, 0.5187], ["C", 0.8333, 0.3333, 0.5187], ["C", 0.0, 0.6667, 0.5187], ["C", 0.0, 0.1667, 0.5187], ["Si", 0.1667, 0.5, 0.4782], ["Si", 0.3333, 0.8333, 0.4782], ["Si", 0.1667, 1.0, 0.4782], ["Si", 0.3333, 0.3333, 0.4782], ["Si", 0.5, 0.6667, 0.4782], ["Si", 0.5, 0.1667, 0.4782], ["Si", 0.6667, 0.5, 0.4782], ["Si", 0.8333, 0.8333, 0.4782], ["Si", 0.6667, 1.0, 0.4782], ["Si", 0.8333, 0.3333, 0.4782], ["Si", 0.0, 0.6667, 0.4782], ["Si", 0.0, 0.1667, 0.4782], ["C", 0.1667, 0.6667, 0.4648], ["C", 0.3333, 0.0, 0.4648], ["C", 0.1667, 0.1667, 0.4648], ["C", 0.3333, 0.5, 0.4648], ["C", 0.5, 0.8333, 0.4648], ["C", 0.5, 0.3333, 0.4648], ["C", 0.6667, 0.6667, 0.4648], ["C", 0.8333, 0.0, 0.4648], ["C", 0.6667, 0.1667, 0.4648], ["C", 0.8333, 0.5, 0.4648], ["C", 0.0, 0.8333, 0.4648], ["C", 0.0, 0.3333, 0.4648], ["Si", 0.1667, 0.6667, 0.4244], ["Si", 0.3333, 0.0, 0.4244], ["Si", 0.1667, 0.1667, 0.4244], ["Si", 0.3333, 0.5, 0.4244], ["Si", 0.5, 0.8333, 0.4244], ["Si", 0.5, 0.3333, 0.4244], ["Si", 0.6667, 0.6667, 0.4244], ["Si", 0.8333, 0.0, 0.4244], ["Si", 0.6667, 0.1667, 0.4244], ["Si", 0.8333, 0.5, 0.4244], ["Si", 0.0, 0.8333, 0.4244], ["Si", 0.0, 0.3333, 0.4244], ["C", 1.0, 0.5, 0.4111], ["C", 0.1667, 0.8333, 0.4111], ["C", 0.0, 0.0, 0.4111], ["C", 0.1667, 0.3333, 0.4111], ["C", 0.3333, 0.6667, 0.4111], ["C", 0.3333, 0.1667, 0.4111], ["C", 0.5, 0.5, 0.4111], ["C", 0.6667, 0.8333, 0.4111], ["C", 0.5, 1.0, 0.4111], ["C", 0.6667, 0.3333, 0.4111], ["C", 0.8333, 0.6667, 0.4111], ["C", 0.8333, 0.1667, 0.4111], ["Si", 1.0, 0.5, 0.3706], ["Si", 0.1667, 0.8333, 0.3706], ["Si", 0.0, 0.0, 0.3706], ["Si", 0.1667, 0.3333, 0.3706], ["Si", 0.3333, 0.6667, 0.3706], ["Si", 0.3333, 0.1667, 0.3706], ["Si", 0.5, 0.5, 0.3706], ["Si", 0.6667, 0.8333, 0.3706], ["Si", 0.5, 1.0, 0.3706], ["Si", 0.6667, 0.3333, 0.3706], ["Si", 0.8333, 0.6667, 0.3706], ["Si", 0.8333, 0.1667, 0.3706], ["C", 0.1667, 0.6667, 0.3571], ["C", 0.3333, 0.0, 0.3571], ["C", 0.1667, 0.1667, 0.3571], ["C", 0.3333, 0.5, 0.3571], ["C", 0.5, 0.8333, 0.3571], ["C", 0.5, 0.3333, 0.3571], ["C", 0.6667, 0.6667, 0.3571], ["C", 0.8333, 0.0, 0.3571], ["C", 0.6667, 0.1667, 0.3571], ["C", 0.8333, 0.5, 0.3571], ["C", 0.0, 0.8333, 0.3571], ["C", 0.0, 0.3333, 0.3571], ["H", 0.1667, 0.6667, 0.3342], ["H", 0.3333, 0.0, 0.3342], ["H", 0.1667, 0.1667, 0.3342], ["H", 0.3333, 0.5, 0.3342], ["H", 0.5, 0.8333, 0.3342], ["H", 0.5, 0.3333, 0.3342], ["H", 0.6667, 0.6667, 0.3342], ["H", 0.8333, 0.0, 0.3342], ["H", 0.6667, 0.1667, 0.3342], ["H", 0.8333, 0.5, 0.3342], ["H", 0.0, 0.8333, 0.3342], ["H", 0.0, 0.3333, 0.3342], ["Si", 0.9964, 0.4979, 0.9989], ["Si", 0.1647, 0.8332, 0.001], ["Si", 0.9953, 0.998, 0.9984], ["Si", 0.1637, 0.3308, 0.9986], ["Si", 0.33, 0.6635, 0.0018], ["Si", 0.3332, 0.1652, 0.9997], ["Si", 0.497, 0.4942, 0.0002], ["Si", 0.6615, 0.8271, 0.9995], ["Si", 0.497, 0.996, 0.0023], ["Si", 0.6649, 0.332, 0.9991], ["Si", 0.8291, 0.664, 0.9997], ["Si", 0.8307, 0.1648, 0.9995], ["C", 0.1638, 0.6649, 0.0133], ["C", 0.3312, 0.9983, 0.0142], ["C", 0.1641, 0.1645, 0.0126], ["C", 0.3299, 0.4966, 0.0131], ["C", 0.4978, 0.8293, 0.0143], ["C", 0.4984, 0.3303, 0.0133], ["C", 0.664, 0.6633, 0.0134], ["C", 0.829, 0.9967, 0.0123], ["C", 0.6653, 0.1646, 0.0132], ["C", 0.8314, 0.4989, 0.0131], ["C", 0.9969, 0.8325, 0.0129], ["C", 0.9975, 0.332, 0.0126], ["Si", 0.1659, 0.6662, 0.0539], ["Si", 0.3326, 0.9998, 0.0542], ["Si", 0.1661, 0.1662, 0.0532], ["Si", 0.3323, 0.4989, 0.0537], ["Si", 0.5, 0.8324, 0.0543], ["Si", 0.4998, 0.3328, 0.0536], ["Si", 0.6665, 0.666, 0.0537], ["Si", 0.8327, 0.9993, 0.0533], ["Si", 0.6669, 0.1667, 0.0537], ["Si", 0.8328, 0.4997, 0.0534], ["Si", 0.9995, 0.8336, 0.0535], ["Si", 0.9994, 0.3332, 0.0533], ["C", 0.1667, 0.5, 0.0672], ["C", 0.3333, 0.8333, 0.0672], ["C", 0.1667, 1.0, 0.0672], ["C", 0.3333, 0.3333, 0.0672], ["C", 0.5, 0.6667, 0.0672], ["C", 0.5, 0.1667, 0.0672], ["C", 0.6667, 0.5, 0.0672], ["C", 0.8333, 0.8333, 0.0672], ["C", 0.6667, 1.0, 0.0672], ["C", 0.8333, 0.3333, 0.0672], ["C", 0.0, 0.6667, 0.0672], ["C", 0.0, 0.1667, 0.0672], ["Si", 0.1667, 0.5, 0.1077], ["Si", 0.3333, 0.8333, 0.1077], ["Si", 0.1667, 1.0, 0.1077], ["Si", 0.3333, 0.3333, 0.1077], ["Si", 0.5, 0.6667, 0.1077], ["Si", 0.5, 0.1667, 0.1077], ["Si", 0.6667, 0.5, 0.1077], ["Si", 0.8333, 0.8333, 0.1077], ["Si", 0.6667, 1.0, 0.1077], ["Si", 0.8333, 0.3333, 0.1077], ["Si", 0.0, 0.6667, 0.1077], ["Si", 0.0, 0.1667, 0.1077], ["C", 0.1667, 0.6667, 0.1212], ["C", 0.3333, 0.0, 0.1212], ["C", 0.1667, 0.1667, 0.1212], ["C", 0.3333, 0.5, 0.1212], ["C", 0.5, 0.8333, 0.1212], ["C", 0.5, 0.3333, 0.1212], ["C", 0.6667, 0.6667, 0.1212], ["C", 0.8333, 0.0, 0.1212], ["C", 0.6667, 0.1667, 0.1212], ["C", 0.8333, 0.5, 0.1212], ["C", 0.0, 0.8333, 0.1212], ["C", 0.0, 0.3333, 0.1212], ["Si", 0.1667, 0.6667, 0.1615], ["Si", 0.3333, 0.0, 0.1615], ["Si", 0.1667, 0.1667, 0.1615], ["Si", 0.3333, 0.5, 0.1615], ["Si", 0.5, 0.8333, 0.1615], ["Si", 0.5, 0.3333, 0.1615], ["Si", 0.6667, 0.6667, 0.1615], ["Si", 0.8333, 0.0, 0.1615], ["Si", 0.6667, 0.1667, 0.1615], ["Si", 0.8333, 0.5, 0.1615], ["Si", 0.0, 0.8333, 0.1615], ["Si", 0.0, 0.3333, 0.1615], ["C", 1.0, 0.5, 0.1748], ["C", 0.1667, 0.8333, 0.1748], ["C", 0.0, 0.0, 0.1748], ["C", 0.1667, 0.3333, 0.1748], ["C", 0.3333, 0.6667, 0.1748], ["C", 0.3333, 0.1667, 0.1748], ["C", 0.5, 0.5, 0.1748], ["C", 0.6667, 0.8333, 0.1748], ["C", 0.5, 1.0, 0.1748], ["C", 0.6667, 0.3333, 0.1748], ["C", 0.8333, 0.6667, 0.1748], ["C", 0.8333, 0.1667, 0.1748], ["Si", 1.0, 0.5, 0.2153], ["Si", 0.1667, 0.8333, 0.2153], ["Si", 0.0, 0.0, 0.2153], ["Si", 0.1667, 0.3333, 0.2153], ["Si", 0.3333, 0.6667, 0.2153], ["Si", 0.3333, 0.1667, 0.2153], ["Si", 0.5, 0.5, 0.2153], ["Si", 0.6667, 0.8333, 0.2153], ["Si", 0.5, 1.0, 0.2153], ["Si", 0.6667, 0.3333, 0.2153], ["Si", 0.8333, 0.6667, 0.2153], ["Si", 0.8333, 0.1667, 0.2153], ["C", 0.1667, 0.6667, 0.2288], ["C", 0.3333, 0.0, 0.2288], ["C", 0.1667, 0.1667, 0.2288], ["C", 0.3333, 0.5, 0.2288], ["C", 0.5, 0.8333, 0.2288], ["C", 0.5, 0.3333, 0.2288], ["C", 0.6667, 0.6667, 0.2288], ["C", 0.8333, 0.0, 0.2288], ["C", 0.6667, 0.1667, 0.2288], ["C", 0.8333, 0.5, 0.2288], ["C", 0.0, 0.8333, 0.2288], ["C", 0.0, 0.3333, 0.2288], ["H", 0.1667, 0.6667, 0.2517], ["H", 0.3333, 0.0, 0.2517], ["H", 0.1667, 0.1667, 0.2517], ["H", 0.3333, 0.5, 0.2517], ["H", 0.5, 0.8333, 0.2517], ["H", 0.5, 0.3333, 0.2517], ["H", 0.6667, 0.6667, 0.2517], ["H", 0.8333, 0.0, 0.2517], ["H", 0.6667, 0.1667, 0.2517], ["H", 0.8333, 0.5, 0.2517], ["H", 0.0, 0.8333, 0.2517], ["H", 0.0, 0.3333, 0.2517], ["O", 0.7349, 0.9221, 0.7014], ["O", 0.403, 0.7197, 0.7349], ["O", 0.8364, 0.3854, 0.7544], ["Ga", 0.1669, 0.0102, 0.9486], ["O", 0.6, 0.2698, 0.781], ["O", 0.611, 0.5292, 0.7534], ["O", 0.8077, 0.4375, 0.668], ["O", 0.1742, 0.8616, 0.6218], ["O", 0.0486, 0.561, 0.7175], ["Ga", 0.2506, 0.7158, 0.7031], ["N", 0.5173, 0.6572, 0.9104], ["O", 0.1545, 0.3271, 0.9636], ["Ga", 0.707, 0.5466, 0.846], ["La", 0.2386, 0.0641, 0.708], ["La", 0.6391, 0.1576, 0.9342], ["O", 0.6809, 0.844, 0.6203], ["O", 0.2644, 0.2636, 0.6745], ["N", 0.1641, 0.834, 0.9628], ["Ga", 0.2046, 0.2844, 0.7553], ["La", 0.7944, 0.8013, 0.9232], ["O", 0.0152, 0.0272, 0.7316], ["Ga", 0.8098, 0.3051, 0.6424], ["O", 0.421, 0.766, 0.8551], ["O", 0.984, 0.7254, 0.9126], ["O", 0.686, 0.9557, 0.9021], ["O", 0.0038, 0.2348, 0.6741], ["O", 0.7767, 0.0116, 0.8418], ["Ga", 0.847, 0.1279, 0.6971], ["Ga", 0.7096, 0.1865, 0.7582], ["Ga", 0.6714, 0.6864, 0.7808], ["O", 0.3541, 0.4441, 0.7753], ["O", 0.834, 0.1632, 0.9636], ["O", 0.2324, 0.4664, 0.8257], ["O", 0.1612, 0.313, 0.6224], ["Ga", 0.1884, 0.3722, 0.6879], ["Ga", 0.999, 0.174, 0.9467], ["N", 0.5216, 0.735, 0.7979], ["Ga", 0.6268, 0.9463, 0.8118], ["O", 0.7238, 0.1649, 0.6756], ["O", 0.5779, 0.0668, 0.7295], ["Ga", 0.5526, 0.8833, 0.7182], ["O", 0.9884, 0.1598, 0.9054], ["O", 0.7761, 0.8444, 0.7592], ["Ga", 0.0156, 0.7044, 0.7392], ["O", 0.6648, 0.3203, 0.621], ["Ga", 0.0174, 0.4107, 0.7427], ["La", 0.5317, 0.7289, 0.6547], ["O", 0.7928, 0.2604, 0.8886], ["Ga", 0.9967, 0.8478, 0.6397], ["O", 0.1933, 0.0498, 0.9089], ["Ga", 0.5029, 0.4981, 0.8891], ["O", 0.001, 0.488, 0.6222], ["O", 0.4177, 0.0986, 0.6726], ["Ga", 0.3576, 0.0136, 0.637], ["Ga", 0.4268, 0.6219, 0.8319], ["O", 0.1215, 0.7069, 0.6693], ["Ga", 0.666, 0.3243, 0.8785], ["O", 0.3321, 0.1531, 0.9649], ["Ga", 0.3649, 0.6232, 0.7688], ["Ga", 0.9929, 0.6611, 0.9482], ["N", 0.6853, 0.5051, 0.8869], ["Ga", 0.507, 0.1959, 0.817], ["O", 0.4905, 0.4916, 0.9656], ["O", 0.163, 0.375, 0.7268], ["O", 0.3407, 0.1651, 0.621], ["Ga", 0.4919, 0.8054, 0.8947], ["O", 0.8382, 0.179, 0.621], ["O", 0.2127, 0.9006, 0.8623], ["Ga", 0.8148, 0.1069, 0.8804], ["Ga", 0.9023, 0.0404, 0.763], ["O", 0.6664, 0.3253, 0.9648], ["Ga", 0.1029, 0.5215, 0.8091], ["O", 0.4938, 0.9876, 0.6204], ["O", 0.247, 0.5549, 0.6757], ["O", 0.0711, 0.1968, 0.7842], ["O", 0.7115, 0.5664, 0.8046], ["O", 0.4823, 0.0073, 0.8212], ["Ga", 0.1638, 0.5974, 0.6437], ["O", 0.5783, 0.5782, 0.6852], ["O", 0.335, 0.67, 0.9654], ["Ga", 0.0133, 0.7797, 0.8758], ["O", 0.1581, 0.5342, 0.7709], ["Ga", 0.1605, 0.1871, 0.888], ["N", 0.8666, 0.6818, 0.712], ["O", 0.3294, 0.2196, 0.7468], ["O", 0.1972, 0.8366, 0.7258], ["O", 0.4331, 0.844, 0.6868], ["O", 0.5474, 0.5804, 0.8502], ["Ga", 0.8939, 0.8763, 0.7052], ["Ga", 0.4757, 0.6339, 0.9488], ["Ga", 0.3204, 0.849, 0.8393], ["O", 0.9121, 0.4238, 0.8128], ["O", 0.5042, 0.5211, 0.6217], ["O", 0.5004, 0.1653, 0.8921], ["O", 0.9209, 0.6612, 0.8449], ["Ga", 0.3283, 0.0014, 0.8948], ["O", 0.3206, 0.353, 0.8828], ["Ga", 0.4739, 0.3517, 0.7711], ["O", 0.9988, 0.509, 0.9639], ["Ga", 0.0885, 0.1532, 0.6482], ["La", 0.5203, 0.3728, 0.6547], ["O", 0.3689, 0.2518, 0.8081], ["Ga", 0.5848, 0.1731, 0.6962], ["Ga", 0.9401, 0.5935, 0.6857], ["O", 0.7392, 0.0663, 0.7825], ["O", 0.8365, 0.6707, 0.9642], ["O", 0.9184, 0.8862, 0.8752], ["Ga", 0.6605, 0.5325, 0.7151], ["O", 0.9747, 0.9044, 0.8091], ["N", 0.0229, 0.9572, 0.6728], ["Ga", 0.2073, 0.275, 0.8179], ["O", 0.8801, 0.1892, 0.7357], ["O", 0.0118, 0.0082, 0.619], ["Ga", 0.3285, 0.8293, 0.9488], ["O", 0.6455, 0.8067, 0.9643], ["Ga", 0.9343, 0.9747, 0.8407], ["Ga", 0.0097, 0.7545, 0.8109], ["O", 0.956, 0.6615, 0.7757], ["O", 0.326, 0.672, 0.6213], ["O", 0.4892, 0.9814, 0.9673], ["N", 0.3744, 0.8703, 0.9112], ["O", 0.5755, 0.3318, 0.7072], ["O", 0.8572, 0.6847, 0.6223], ["N", 0.9926, 0.0004, 0.9603], ["Ga", 0.803, 0.4636, 0.7884], ["O", 0.1768, 0.7265, 0.8148], ["O", 0.6427, 0.3345, 0.8393], ["O", 0.0988, 0.1567, 0.8482]]}, "definitions": "The barrier for holes is the channel's valence edge less the insulator's, and that for electrons is the insulator's conduction edge less the channel's. By our own rule, the glass's valence edge passes over one filled level for every 20 anions, which in oxides usually puts it 0.2 to 0.7 eV under the highest, and with nitrogen can put it further. Its conduction edge passes over up to as many empty levels that are spread over fewer than ten atoms.", "run_times": ["r²SCAN and HSE06 on the channel's crystal (8 atoms): 8 s on 16 vCPUs (Intel Xeon).", "melt, quench and vibrations of the glass with PET-MAD, 6 runs (119 atoms): 1,901 to 2,742 s each on 4 vCPUs (AMD EPYC).", "r²SCAN relaxation of the glass in the DFT code, 6 runs (119 atoms): 201 to 682 s each on 16 vCPUs (AMD EPYC, Intel Xeon).", "levels of the glass in the DFT code, once with HSE06 and twice with dielectric-dependent PBE0, 6 runs (119 atoms): 408 to 1,055 s each on 16 vCPUs (AMD EPYC, Intel Xeon).", "melt and quench of the insulator on the channel with PET-MAD, 10 runs (296 atoms): 1,082 to 1,491 s each on 16 vCPUs (AMD EPYC).", "r²SCAN relaxation of the stack in the DFT code, 10 runs (392 atoms): 239 to 1,221 s each on 16 vCPUs (AMD EPYC, Intel Xeon)."]}